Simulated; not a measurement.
{"formula": "BaF3", "space_group": "P2_1/m", "property": "electric field gradients and quadrupole couplings", "method": {"name": "r²SCAN", "program": "dft", "known_error": "In our tests on 74 crystals, none a known magnet or with a U, 83 quadrupole couplings lay typically 10% from the measured ones, but small ones can be far off, and in four salts with nearly degenerate d orbitals Fe's Mössbauer splittings were mostly 1.6 to 3 times too large."}, "notes": ["The gradients are for atoms at rest. Vzz is the tensor's principal value of largest size. A coupling is the size of eQVzz/h, for the isotope's tabulated quadrupole moment Q (Stone, IAEA, INDC(NDS)-0833, 2021). A site's number counts its element's sites in the structure's order.", "The gradients are those of the magnetic state, whose order, uneven filling of the orbitals or slight distortion can give a site a gradient or an asymmetry that the structure's symmetry forbids. Where it makes a site's atoms differ, the largest is given. An NQR line leaves out the hyperfine field of that order, which would split it.", "The remaining notes are on the crystal's structure and ground state.", "Where the moments lie on non-metals, the gap in r²SCAN can be far narrower than a hybrid functional's.", "r²SCAN can choose the wrong magnetic order, or give one to a crystal that really has none."], "caution": "The crystal's structure or ground state is in some doubt; see the notes after the results.", "values": {"sites": {"Ba": {"Vzz_1e21_V_per_m2": 5.78, "asymmetry": 0.03, "Vzz_axis": "towards a neighbouring F", "isotope": "137Ba", "quadrupole_coupling_size_MHz": 33.0, "highest_NQR_line_MHz": 16.5}, "F1": {"Vzz_1e21_V_per_m2": 30.0, "asymmetry": 0.0}, "F2": {"Vzz_1e21_V_per_m2": 20.1, "asymmetry": 0.03}, "F3": {"Vzz_1e21_V_per_m2": 1.53, "asymmetry": 0.42}}}, "structure": {"cell": {"a": 4.268, "b": 4.587, "c": 6.332, "beta": 95.57}, "sites": [["Ba", "2e", 0.2436, 0.25, 0.2671], ["F", "2e", 0.299, 0.25, 0.7881], ["F", "2e", 0.707, 0.25, 0.9693], ["F", "2e", 0.7734, 0.25, 0.5063]], "relaxed_in": "r²SCAN", "starting_structure": "a guess, made by putting other elements into another crystal's structure, and relaxing or resizing it with learned potentials"}, "ground_state": {"method": "r²SCAN", "program": "dft", "energy_above_hull_meV_per_atom": 6, "magnetic_order": "ferromagnetic", "kind_of_order_is_decided_in_this_method": false}, "notes_on_the_results": {"notes": ["The remaining notes are on the crystal's structure and ground state.", "The crystal's relaxation moved far from the starting structure.", "The magnetic order is undecided, since the lowest states are too close to rank with confidence.", "The gap depends on the order: in r²SCAN and on the same k-points, another state, with opposed spins and no net moment, has a gap that is 0.11 eV wider."]}, "run_times": {"this_property": ["r²SCAN single point with electric field gradients (8 atoms, 288 k-points, spin-polarised): 42 s on 4 vCPUs (AMD EPYC)."]}}